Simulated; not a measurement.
{"pair": "Ar–Ga", "atomic_numbers": [18, 31], "series": ["Short-range repulsion between Ar and another atom", "Short-range repulsion between Ga and another atom"], "about": "The energy of two neutral atoms as they're pushed together, over that of the separate atoms in the same method. It sets how an ion scatters and slows in plasma etching, sputtering and implantation. Each value is that of the lowest electronic state found with the nuclei at rest. A real collision can be too fast to stay in that state, and can eject electrons, and in a solid the neighbours change the last few eV.", "method": "All-electron calculations in PySCF, spin-unrestricted, with scalar relativity (spin-free X2C), Gaussian nuclei, density fitting and no spin–orbit coupling. The basis is Dyall's uncontracted all-electron triple-zeta one, to which we added even-tempered diffuse functions, and d and f functions in its gaps. It has no counterpoise correction. Of the functionals, r²SCAN is the main one, and only ωB97M-V has a term for dispersion.", "search": "At each distance r²SCAN searched the spins and the numbers of filled σ, π, δ and φ orbitals, in the like double-zeta basis, with real orbitals and the symmetry C2v. It moved one electron at a time, tried the neighbouring distances' configurations and orbitals, and tried opposite spins on the two atoms. The other methods ranked up to twelve of its configurations within 2 eV of its lowest, in that basis. Its own lowest few and each of theirs were then run in the triple-zeta basis, where each method gives its lowest. They all start from r²SCAN's orbitals, so they can miss a state that it puts higher or lacks, as where Hartree–Fock would part the two spins further, or slide into another of the same symmetry. No solution's stability was tested, so one may be a saddle point, and too high. For each free atom, up to eight within 2 eV were run in every method. A d-block atom was also run from every high-spin filling of its s and d orbitals, and of their hybrids. Under about 100 eV, Hartree–Fock then made a like search of its own for the pair, and gives the lower of its two results. MP2 and CCSD(T) weren't run on that search's states.", "correlated_methods": "CCSD(T) is unrestricted MP2 in the triple-zeta basis, plus the difference between CCSD(T) and MP2 in the double-zeta one, without its highest empty orbitals. For the pair it's the lowest over the configurations that are lowest in r²SCAN, ωB97M-V or MP2. A run with an amplitude over 0.6 has broken down, and isn't counted, for the pair or for an atom. CCSD(T) also needs the same Hartree–Fock determinant in both bases. So under 100 eV it isn't given where a jump in the difference between their MP2 correlation energies suggests otherwise, as at about 0.2% of points. MP2 and CCSD(T) correlate the outer 21 of the 49 electrons, and are given only at distances where a gap still lies between those and the rest. In MP2 tests of four heavy pairs that freeze shallow shells, that raised the repulsion by up to 4% at 20 to 110 eV, and by up to 16% at a few eV.", "formulas": "ZBL, Kr–C and Molière aren't calculations of this pair. They're the general screened Coulomb formulas that simulators of sputtering and implantation use, with the last two on Firsov's screening length, as in SDTrimSP's manual (Mutzke et al., report IPP 2019-02).", "numerical_checks": "A sample of 89 pairs was searched again, about twice as widely. Atoms with open d shells are the hardest to search, and there is one such atom in 39 of those pairs, and two in 14. Of the sample's 1845 distances, the second search was over 0.05 eV lower at 5 (at worst by 0.08 eV, for Mg–La at 2.2 Å, or 4% of its energy of 2.11 eV), and the first at 4 (at worst by 0.12 eV, for Br–Zr at 2 Å, or 7.1% of its energy of -1.67 eV). At 24 test geometries of 12 pairs, a much finer grid, exact integrals on the same density, and dropping fewer nearly dependent functions each moved r²SCAN's repulsion by at most 0.004 eV, and at most 0.7%.", "lab_check": "This sort of pair hasn't been checked against measurements, which we have only for pairs of noble gases. Pairs of noble gases missed our check against 26 curves of 14 pairs, which were fitted to the scattering of fast beams between 1954 and 1974, and mostly come from one review (Leonas, Sov. Phys. Usp. 15, 266 (1973)). At the middles of those curves, from 0.4 to 78 eV, r²SCAN's closest approach is off by a mean 5.4% (the mark was 5%, the signed mean is +3.7% and the worst 13%), CCSD(T)'s by 5.4% and the ZBL formula's by 9.7%. In its changes between pairs, of a mean 0.61 Å, r²SCAN is off by 21% (the mark was a third), with the right sign in 219 of the 222 over 0.1 Å.", "free_atoms_in_r²SCAN": {"Ar": {"spin": 0, "highest_filled_level_eV": -10.71}, "Ga": {"spin": 1, "highest_filled_level_eV": -3.18}}, "energies_eV": [{"distance_Å": 0.2, "r²SCAN": 10438.7, "LDA": 10419.0, "PBE0": 10434.7, "ωB97M-V": 10440.1, "Hartree–Fock": 10447.3, "MP2": 10451.4, "ZBL": 10197.1, "Kr–C": 10246.4, "Molière": 9931.1}, {"distance_Å": 0.25, "r²SCAN": 6421.8, "LDA": 6405.6, "PBE0": 6419.0, "ωB97M-V": 6423.2, "Hartree–Fock": 6429.9, "ZBL": 6313.6, "Kr–C": 6417.7, "Molière": 6341.0}, {"distance_Å": 0.3, "r²SCAN": 4138.4, "LDA": 4125.5, "PBE0": 4136.2, "ωB97M-V": 4139.8, "Hartree–Fock": 4143.2, "ZBL": 4135.7, "Kr–C": 4252.8, "Molière": 4322.3}, {"distance_Å": 0.35, "r²SCAN": 2803.5, "LDA": 2792.7, "PBE0": 2801.8, "ωB97M-V": 2804.9, "Hartree–Fock": 2807.5, "ZBL": 2824.6, "Kr–C": 2932.7, "Molière": 3084.5}, {"distance_Å": 0.4, "r²SCAN": 1989.2, "LDA": 1980.1, "PBE0": 1987.9, "ωB97M-V": 1990.6, "Hartree–Fock": 1992.7, "MP2": 1992.8, "CCSD(T)": 1992.4, "ZBL": 1993.1, "Kr–C": 2084.2, "Molière": 2274.8}, {"distance_Å": 0.45, "r²SCAN": 1462.9, "LDA": 1455.0, "PBE0": 1462.0, "ωB97M-V": 1464.3, "Hartree–Fock": 1467.1, "MP2": 1466.8, "CCSD(T)": 1466.5, "ZBL": 1444.0, "Kr–C": 1517.1, "Molière": 1718.5}, {"distance_Å": 0.5, "r²SCAN": 1084.6, "LDA": 1077.7, "PBE0": 1084.2, "ωB97M-V": 1086.2, "Hartree–Fock": 1089.7, "MP2": 1088.6, "CCSD(T)": 1088.6, "ZBL": 1069.0, "Kr–C": 1126.4, "Molière": 1321.8}, {"distance_Å": 0.6, "r²SCAN": 585.8, "LDA": 581.1, "PBE0": 585.6, "ωB97M-V": 586.9, "Hartree–Fock": 588.2, "MP2": 586.3, "CCSD(T)": 586.5, "ZBL": 616.7, "Kr–C": 651.4, "Molière": 812.3}, {"distance_Å": 0.7, "r²SCAN": 335.7, "LDA": 332.3, "PBE0": 335.9, "ωB97M-V": 336.8, "Hartree–Fock": 338.0, "MP2": 335.8, "CCSD(T)": 336.1, "ZBL": 374.7, "Kr–C": 396.2, "Molière": 516.8}, {"distance_Å": 0.8, "r²SCAN": 207.3, "LDA": 204.6, "PBE0": 207.6, "ωB97M-V": 208.3, "Hartree–Fock": 209.8, "MP2": 207.4, "CCSD(T)": 207.8, "ZBL": 236.6, "Kr–C": 250.4, "Molière": 336.5}, {"distance_Å": 0.9, "r²SCAN": 135.3, "LDA": 133.0, "PBE0": 135.6, "ωB97M-V": 136.2, "Hartree–Fock": 138.0, "MP2": 135.4, "CCSD(T)": 135.9, "ZBL": 154.0, "Kr–C": 163.1, "Molière": 222.9}, {"distance_Å": 1.0, "r²SCAN": 90.75, "LDA": 88.75, "PBE0": 91.12, "ωB97M-V": 91.63, "Hartree–Fock": 93.71, "MP2": 90.96, "CCSD(T)": 91.46, "ZBL": 102.6, "Kr–C": 108.7, "Molière": 149.5}, {"distance_Å": 1.1, "r²SCAN": 61.34, "LDA": 59.59, "PBE0": 61.71, "ωB97M-V": 62.15, "Hartree–Fock": 64.28, "MP2": 61.57, "CCSD(T)": 62.08, "ZBL": 69.77, "Kr–C": 73.73, "Molière": 101.3}, {"distance_Å": 1.2, "r²SCAN": 41.43, "LDA": 39.92, "PBE0": 41.79, "ωB97M-V": 42.16, "Hartree–Fock": 44.13, "MP2": 41.66, "CCSD(T)": 42.13, "ZBL": 48.29, "Kr–C": 50.74, "Molière": 69.27}, {"distance_Å": 1.3, "r²SCAN": 27.99, "LDA": 26.71, "PBE0": 28.31, "ωB97M-V": 28.62, "Hartree–Fock": 30.31, "MP2": 28.23, "CCSD(T)": 28.6, "ZBL": 33.96, "Kr–C": 35.31, "Molière": 47.68}, {"distance_Å": 1.4, "r²SCAN": 18.99, "LDA": 17.9, "PBE0": 19.26, "ωB97M-V": 19.51, "Hartree–Fock": 20.9, "MP2": 19.22, "CCSD(T)": 19.5, "ZBL": 24.23, "Kr–C": 24.79, "Molière": 33.02}, {"distance_Å": 1.5, "r²SCAN": 12.97, "LDA": 12.05, "PBE0": 13.21, "ωB97M-V": 13.41, "Hartree–Fock": 14.54, "MP2": 13.2, "CCSD(T)": 13.4, "ZBL": 17.52, "Kr–C": 17.54, "Molière": 22.98}, {"distance_Å": 1.6, "r²SCAN": 8.936, "LDA": 8.153, "PBE0": 9.144, "ωB97M-V": 9.304, "Hartree–Fock": 10.24, "MP2": 9.159, "CCSD(T)": 9.305, "ZBL": 12.82, "Kr–C": 12.48, "Molière": 16.06}, {"distance_Å": 1.8, "r²SCAN": 4.357, "LDA": 3.77, "PBE0": 4.516, "ωB97M-V": 4.628, "Hartree–Fock": 5.312, "MP2": 4.565, "CCSD(T)": 4.645, "ZBL": 7.101, "Kr–C": 6.411, "Molière": 7.94}, {"distance_Å": 2.0, "r²SCAN": 2.177, "LDA": 1.718, "PBE0": 2.298, "ωB97M-V": 2.377, "Hartree–Fock": 2.919, "MP2": 2.356, "CCSD(T)": 2.409, "ZBL": 4.088, "Kr–C": 3.342, "Molière": 3.973}, {"distance_Å": 2.2, "r²SCAN": 1.093, "LDA": 0.725, "PBE0": 1.18, "ωB97M-V": 1.232, "Hartree–Fock": 1.673, "MP2": 1.227, "CCSD(T)": 1.27, "ZBL": 2.429, "Kr–C": 1.762, "Molière": 2.008}, {"distance_Å": 2.4, "r²SCAN": 0.538, "LDA": 0.243, "PBE0": 0.598, "ωB97M-V": 0.626, "Hartree–Fock": 0.98, "MP2": 0.626, "CCSD(T)": 0.662, "ZBL": 1.481, "Kr–C": 0.937, "Molière": 1.024}, {"distance_Å": 2.6, "r²SCAN": 0.252, "LDA": 0.019, "PBE0": 0.292, "ωB97M-V": 0.301, "Hartree–Fock": 0.577, "MP2": 0.302, "CCSD(T)": 0.331, "ZBL": 0.922, "Kr–C": 0.502, "Molière": 0.525}, {"distance_Å": 2.8, "r²SCAN": 0.106, "LDA": -0.073, "PBE0": 0.133, "ωB97M-V": 0.129, "Hartree–Fock": 0.338, "MP2": 0.129, "CCSD(T)": 0.152, "ZBL": 0.583, "Kr–C": 0.271, "Molière": 0.271}, {"distance_Å": 3.0, "r²SCAN": 0.035, "LDA": -0.1, "PBE0": 0.052, "ωB97M-V": 0.042, "Hartree–Fock": 0.196, "MP2": 0.04, "CCSD(T)": 0.057, "ZBL": 0.374, "Kr–C": 0.147, "Molière": 0.141}, {"distance_Å": 3.25, "r²SCAN": -0.002, "LDA": -0.095, "PBE0": 0.008, "ωB97M-V": -0.005, "Hartree–Fock": 0.097, "MP2": -0.009, "CCSD(T)": 0.003, "ZBL": 0.217, "Kr–C": 0.069, "Molière": 0.062}], "closest_approach": {"about": "The turning point of a head-on collision with that energy in the centre-of-mass frame, by interpolating each method's energies.", "values": [{"energy_eV": 1, "distance_Å": {"r²SCAN": 2.225, "LDA": 2.129, "PBE0": 2.249, "ωB97M-V": 2.263, "Hartree–Fock": 2.392, "MP2": 2.262, "CCSD(T)": 2.274, "ZBL": 2.565, "Kr–C": 2.379, "Molière": 2.407}, "formulas'_errors_in_%_of_r²SCAN's_distance": {"ZBL": 15.3, "Kr–C": 6.9, "Molière": 8.2}, "of_the_methods_but_Hartree–Fock": {"spread_in_%_of_r²SCAN's_distance": 6.5, "against_ZBL": "all stop the atoms closer together"}}, {"energy_eV": 3, "distance_Å": {"r²SCAN": 1.907, "LDA": 1.859, "PBE0": 1.92, "ωB97M-V": 1.929, "Hartree–Fock": 1.99, "MP2": 1.926, "CCSD(T)": 1.932, "ZBL": 2.118, "Kr–C": 2.033, "Molière": 2.082}, "formulas'_errors_in_%_of_r²SCAN's_distance": {"ZBL": 11.0, "Kr–C": 6.6, "Molière": 9.2}, "of_the_methods_but_Hartree–Fock": {"spread_in_%_of_r²SCAN's_distance": 3.8, "against_ZBL": "all stop the atoms closer together"}}, {"energy_eV": 10, "distance_Å": {"r²SCAN": 1.57, "LDA": 1.548, "PBE0": 1.575, "ωB97M-V": 1.58, "Hartree–Fock": 1.607, "MP2": 1.576, "CCSD(T)": 1.58, "ZBL": 1.682, "Kr–C": 1.666, "Molière": 1.734}, "formulas'_errors_in_%_of_r²SCAN's_distance": {"ZBL": 7.2, "Kr–C": 6.1, "Molière": 10.5}, "of_the_methods_but_Hartree–Fock": {"spread_in_%_of_r²SCAN's_distance": 2.1, "against_ZBL": "all stop the atoms closer together"}}, {"energy_eV": 30, "distance_Å": {"r²SCAN": 1.282, "LDA": 1.271, "PBE0": 1.285, "ωB97M-V": 1.288, "Hartree–Fock": 1.303, "MP2": 1.284, "CCSD(T)": 1.288, "ZBL": 1.336, "Kr–C": 1.346, "Molière": 1.426}, "formulas'_errors_in_%_of_r²SCAN's_distance": {"ZBL": 4.2, "Kr–C": 5.0, "Molière": 11.2}, "of_the_methods_but_Hartree–Fock": {"spread_in_%_of_r²SCAN's_distance": 1.3, "against_ZBL": "all stop the atoms closer together"}}, {"energy_eV": 100, "distance_Å": {"r²SCAN": 0.975, "LDA": 0.97, "PBE0": 0.976, "ωB97M-V": 0.978, "Hartree–Fock": 0.983, "MP2": 0.976, "CCSD(T)": 0.977, "ZBL": 1.006, "Kr–C": 1.021, "Molière": 1.103}, "formulas'_errors_in_%_of_r²SCAN's_distance": {"ZBL": 3.2, "Kr–C": 4.7, "Molière": 13.1}, "of_the_methods_but_Hartree–Fock": {"spread_in_%_of_r²SCAN's_distance": 0.8, "against_ZBL": "all stop the atoms closer together"}}, {"energy_eV": 300, "distance_Å": {"r²SCAN": 0.722, "LDA": 0.72, "PBE0": 0.722, "ωB97M-V": 0.723, "Hartree–Fock": 0.724, "MP2": 0.722, "CCSD(T)": 0.722, "ZBL": 0.747, "Kr–C": 0.76, "Molière": 0.828}, "formulas'_errors_in_%_of_r²SCAN's_distance": {"ZBL": 3.5, "Kr–C": 5.2, "Molière": 14.6}, "of_the_methods_but_Hartree–Fock": {"spread_in_%_of_r²SCAN's_distance": 0.4, "against_ZBL": "all stop the atoms closer together"}}, {"energy_eV": 1000, "distance_Å": {"r²SCAN": 0.513, "LDA": 0.512, "PBE0": 0.513, "ωB97M-V": 0.513, "Hartree–Fock": 0.514, "MP2": 0.514, "CCSD(T)": 0.514, "ZBL": 0.512, "Kr–C": 0.521, "Molière": 0.556}, "formulas'_errors_in_%_of_r²SCAN's_distance": {"ZBL": -0.3, "Kr–C": 1.5, "Molière": 8.4}, "of_the_methods_but_Hartree–Fock": {"spread_in_%_of_r²SCAN's_distance": 0.3, "against_ZBL": "all stop the atoms farther apart"}}, {"energy_eV": 3000, "distance_Å": {"r²SCAN": 0.3408, "LDA": 0.3403, "PBE0": 0.3407, "ωB97M-V": 0.3409, "Hartree–Fock": 0.341, "ZBL": 0.3418, "Kr–C": 0.3468, "Molière": 0.3544}, "formulas'_errors_in_%_of_r²SCAN's_distance": {"ZBL": 0.3, "Kr–C": 1.8, "Molière": 4.0}, "of_the_methods_but_Hartree–Fock": {"spread_in_%_of_r²SCAN's_distance": 0.2, "against_ZBL": "all stop the atoms closer together"}}]}, "momentum_transfer_cross_section": {"about": "The classical scattering integral of 1 − cos θ over the impact area, at that energy in the centre-of-mass frame, by our own quadrature. A calculated curve counts only where it's positive, so the pair's attraction is left out. The nuclear stopping is the energy that the moving atom loses to one at rest, integrated over the impact area, and so is that area times half its loss in a head-on collision. It's for the elements' mean masses, and leaves out electronic stopping.", "values": [{"energy_eV": 100, "area_Å²": {"r²SCAN": 3.58, "LDA": 3.54, "PBE0": 3.59, "ωB97M-V": 3.6, "Hartree–Fock": 3.65, "MP2": 3.58, "CCSD(T)": 3.59, "ZBL": 3.8, "Kr–C": 3.9, "Molière": 4.5}, "formulas'_errors_in_%_of_r²SCAN's_area": {"ZBL": 6.1, "Kr–C": 9.2, "Molière": 25.9}, "nuclear_stopping": {"Ar on Ga": {"energy_in_the_laboratory_eV": 157, "eV_Å²": {"r²SCAN": 261.0, "ZBL": 277.0}}, "Ga on Ar": {"energy_in_the_laboratory_eV": 275, "eV_Å²": {"r²SCAN": 455.0, "ZBL": 483.0}}}}, {"energy_eV": 300, "area_Å²": {"r²SCAN": 2.03, "LDA": 2.01, "PBE0": 2.03, "ωB97M-V": 2.03, "Hartree–Fock": 2.04, "MP2": 2.03, "CCSD(T)": 2.03, "ZBL": 2.17, "Kr–C": 2.24, "Molière": 2.65}, "formulas'_errors_in_%_of_r²SCAN's_area": {"ZBL": 6.9, "Kr–C": 10.5, "Molière": 30.8}, "nuclear_stopping": {"Ar on Ga": {"energy_in_the_laboratory_eV": 472, "eV_Å²": {"r²SCAN": 443.0, "ZBL": 473.0}}, "Ga on Ar": {"energy_in_the_laboratory_eV": 824, "eV_Å²": {"r²SCAN": 773.0, "ZBL": 826.0}}}}, {"energy_eV": 1000, "area_Å²": {"r²SCAN": 1.03, "LDA": 1.03, "PBE0": 1.03, "ωB97M-V": 1.03, "Hartree–Fock": 1.03, "MP2": 1.03, "CCSD(T)": 1.03, "ZBL": 1.06, "Kr–C": 1.1, "Molière": 1.29}, "formulas'_errors_in_%_of_r²SCAN's_area": {"ZBL": 3.0, "Kr–C": 6.7, "Molière": 24.9}, "nuclear_stopping": {"Ar on Ga": {"energy_in_the_laboratory_eV": 1573, "eV_Å²": {"r²SCAN": 752.0, "ZBL": 774.0}}, "Ga on Ar": {"energy_in_the_laboratory_eV": 2745, "eV_Å²": {"r²SCAN": 1310.0, "ZBL": 1350.0}}}}, {"energy_eV": 3000, "area_Å²": {"r²SCAN": 0.5, "LDA": 0.499, "PBE0": 0.5, "ωB97M-V": 0.501, "Hartree–Fock": 0.501, "ZBL": 0.5, "Kr–C": 0.517, "Molière": 0.567}, "formulas'_errors_in_%_of_r²SCAN's_area": {"ZBL": -0.1, "Kr–C": 3.4, "Molière": 13.3}, "nuclear_stopping": {"Ar on Ga": {"energy_in_the_laboratory_eV": 4719, "eV_Å²": {"r²SCAN": 1090.0, "ZBL": 1090.0}}, "Ga on Ar": {"energy_in_the_laboratory_eV": 8236, "eV_Å²": {"r²SCAN": 1910.0, "ZBL": 1910.0}}}}]}, "electronic_states": {"about": "In r²SCAN. The screening is the energy as a share of the bare nuclei's repulsion. The spin is the excess of electrons with one spin over those with the other, or 2S. Where S² is well over S(S + 1), the determinant mixes several spin states, and its spin needn't be the true ground state's. Other methods' spins are given where their lowest configuration's differs. A dipole is positive if the second atom's end is. The next configuration's energy is over the lowest's, and is given only where one that was run lies within 1 eV. It has to differ in its numbers of σ, π, δ or φ electrons, or of doubly filled orbitals.", "values": [{"distance_Å": 0.2, "screening": 0.26, "electrons": "21 σ, 21 π, 7 δ", "spin": 3, "S²": 3.76, "highest_filled_level_eV": -4.08, "dipole_D": 0.18, "spin_in_other_methods": {"MP2": 5}, "next_configuration_eV": 0.98, "starts_tried": 21}, {"distance_Å": 0.25, "screening": 0.2, "electrons": "21 σ, 24 π, 4 δ", "spin": 1, "S²": 0.75, "highest_filled_level_eV": -4.43, "dipole_D": -0.19, "starts_tried": 9}, {"distance_Å": 0.3, "screening": 0.155, "electrons": "21 σ, 24 π, 4 δ", "spin": 1, "S²": 0.75, "highest_filled_level_eV": -4.41, "dipole_D": -1.29, "starts_tried": 10}, {"distance_Å": 0.35, "screening": 0.122, "electrons": "21 σ, 24 π, 4 δ", "spin": 1, "S²": 0.75, "highest_filled_level_eV": -4.97, "dipole_D": -3.72, "starts_tried": 15}, {"distance_Å": 0.4, "screening": 0.099, "electrons": "22 σ, 23 π, 4 δ", "spin": 1, "S²": 0.77, "highest_filled_level_eV": -4.19, "dipole_D": -3.82, "starts_tried": 14}, {"distance_Å": 0.45, "screening": 0.0819, "electrons": "22 σ, 23 π, 4 δ", "spin": 1, "S²": 0.76, "highest_filled_level_eV": -3.18, "dipole_D": -5.07, "next_configuration_eV": 0.68, "starts_tried": 16}, {"distance_Å": 0.5, "screening": 0.0675, "electrons": "22 σ, 23 π, 4 δ", "spin": 1, "S²": 0.76, "highest_filled_level_eV": -2.44, "dipole_D": -6.38, "spin_in_other_methods": {"Hartree–Fock": 3}, "next_configuration_eV": 0.14, "starts_tried": 18}, {"distance_Å": 0.6, "screening": 0.0437, "electrons": "24 σ, 21 π, 4 δ", "spin": 1, "S²": 0.77, "highest_filled_level_eV": -3.06, "dipole_D": -1.16, "next_configuration_eV": 0.44, "starts_tried": 16}, {"distance_Å": 0.7, "screening": 0.0293, "electrons": "24 σ, 21 π, 4 δ", "spin": 1, "S²": 0.76, "highest_filled_level_eV": -2.52, "dipole_D": -2.39, "starts_tried": 12}, {"distance_Å": 0.8, "screening": 0.0206, "electrons": "24 σ, 21 π, 4 δ", "spin": 1, "S²": 0.76, "highest_filled_level_eV": -2.43, "dipole_D": -3.03, "starts_tried": 11}, {"distance_Å": 0.9, "screening": 0.0152, "electrons": "24 σ, 21 π, 4 δ", "spin": 1, "S²": 0.76, "highest_filled_level_eV": -2.43, "dipole_D": -3.6, "starts_tried": 11}, {"distance_Å": 1.0, "screening": 0.0113, "electrons": "24 σ, 21 π, 4 δ", "spin": 1, "S²": 0.76, "highest_filled_level_eV": -2.45, "dipole_D": -4.14, "starts_tried": 11}, {"distance_Å": 1.1, "screening": 0.0084, "electrons": "24 σ, 21 π, 4 δ", "spin": 1, "S²": 0.76, "highest_filled_level_eV": -2.47, "dipole_D": -4.59, "starts_tried": 9}, {"distance_Å": 1.2, "screening": 0.00619, "electrons": "24 σ, 21 π, 4 δ", "spin": 1, "S²": 0.76, "highest_filled_level_eV": -2.49, "dipole_D": -4.91, "starts_tried": 9}, {"distance_Å": 1.3, "screening": 0.00453, "electrons": "24 σ, 21 π, 4 δ", "spin": 1, "S²": 0.76, "highest_filled_level_eV": -2.51, "dipole_D": -5.08, "starts_tried": 9}, {"distance_Å": 1.4, "screening": 0.00331, "electrons": "24 σ, 21 π, 4 δ", "spin": 1, "S²": 0.76, "highest_filled_level_eV": -2.54, "dipole_D": -5.12, "starts_tried": 9}, {"distance_Å": 1.5, "screening": 0.00242, "electrons": "24 σ, 21 π, 4 δ", "spin": 1, "S²": 0.76, "highest_filled_level_eV": -2.56, "dipole_D": -5.02, "starts_tried": 9}, {"distance_Å": 1.6, "screening": 0.00178, "electrons": "24 σ, 21 π, 4 δ", "spin": 1, "S²": 0.76, "highest_filled_level_eV": -2.59, "dipole_D": -4.83, "starts_tried": 8}, {"distance_Å": 1.8, "screening": 0.000976, "electrons": "24 σ, 21 π, 4 δ", "spin": 1, "S²": 0.76, "highest_filled_level_eV": -2.65, "dipole_D": -4.21, "starts_tried": 7}, {"distance_Å": 2.0, "screening": 0.000542, "electrons": "24 σ, 21 π, 4 δ", "spin": 1, "S²": 0.76, "highest_filled_level_eV": -2.73, "dipole_D": -3.44, "starts_tried": 6}, {"distance_Å": 2.2, "screening": 0.000299, "electrons": "24 σ, 21 π, 4 δ", "spin": 1, "S²": 0.76, "highest_filled_level_eV": -2.81, "dipole_D": -2.67, "starts_tried": 6}, {"distance_Å": 2.4, "screening": 0.000161, "electrons": "24 σ, 21 π, 4 δ", "spin": 1, "S²": 0.76, "highest_filled_level_eV": -2.9, "dipole_D": -2.0, "starts_tried": 6}, {"distance_Å": 2.6, "screening": 8.14e-05, "electrons": "24 σ, 21 π, 4 δ", "spin": 1, "S²": 0.76, "highest_filled_level_eV": -2.97, "dipole_D": -1.45, "next_configuration_eV": 0.95, "starts_tried": 6}, {"distance_Å": 2.8, "screening": 3.7e-05, "electrons": "24 σ, 21 π, 4 δ", "spin": 1, "S²": 0.76, "highest_filled_level_eV": -3.03, "dipole_D": -1.02, "next_configuration_eV": 0.66, "starts_tried": 6}, {"distance_Å": 3.0, "screening": 1.3e-05, "electrons": "24 σ, 21 π, 4 δ", "spin": 1, "S²": 0.76, "highest_filled_level_eV": -3.08, "dipole_D": -0.71, "next_configuration_eV": 0.44, "starts_tried": 6}, {"distance_Å": 3.25, "screening": -9.01e-07, "electrons": "24 σ, 21 π, 4 δ", "spin": 1, "S²": 0.76, "highest_filled_level_eV": -3.12, "dipole_D": -0.44, "next_configuration_eV": 0.26, "starts_tried": 6}]}, "convergence_with_the_basis": [{"distance_Å": 0.35, "r²SCAN_eV": {"double_zeta": 2835.5, "triple_zeta": 2803.5, "quadruple_zeta": 2800.8}, "triple_over_quadruple_in_%": 0.1}, {"distance_Å": 0.7, "r²SCAN_eV": {"double_zeta": 340.3, "triple_zeta": 335.7, "quadruple_zeta": 335.4}, "triple_over_quadruple_in_%": 0.1}, {"distance_Å": 1.3, "r²SCAN_eV": {"double_zeta": 28.55, "triple_zeta": 27.99, "quadruple_zeta": 27.89}, "triple_over_quadruple_in_%": 0.4}, {"distance_Å": 2.0, "r²SCAN_eV": {"double_zeta": 2.26, "triple_zeta": 2.177, "quadruple_zeta": 2.163}, "triple_over_quadruple_in_%": 0.7}], "against_VASP": {"about": "How close VASP's PAW files can come. These are other runs than those above: r²SCAN without spin and with Fermi smearing of 0.3 eV, for the pair and its atoms, so that both codes treat spin and occupations alike. The values are free energies. VASP had its PBE-made files, a cubic box of 11 Å and the stated cutoff. Its error is against PySCF with all electrons, and includes those of its frozen cores, its overlapping spheres, its cutoff and its box, and that of PySCF's basis. The box's reached 3.5% in tests with Cs, at 3 eV. VASP's error is given as a percentage only where the all-electron repulsion is over 3 eV. A null is a run that didn't converge or finish, as VASP's may not where its spheres overlap far.", "values": [{"distance_Å": 0.8, "all_electrons_eV": 207.3, "VASP_eV": {"Ar and Ga at 400 eV": 196.5, "Ar and Ga_d at 400 eV": 229.2, "Ar_GW and Ga_sv_GW at 900 eV": 219.6}, "error_in_%": {"Ar and Ga at 400 eV": -5.2, "Ar and Ga_d at 400 eV": 10.5, "Ar_GW and Ga_sv_GW at 900 eV": 5.9}}, {"distance_Å": 0.9, "all_electrons_eV": 135.3, "VASP_eV": {"Ar and Ga at 400 eV": 146.2, "Ar and Ga_d at 400 eV": 154.6, "Ar_GW and Ga_sv_GW at 900 eV": 136.7}, "error_in_%": {"Ar and Ga at 400 eV": 8.1, "Ar and Ga_d at 400 eV": 14.3, "Ar_GW and Ga_sv_GW at 900 eV": 1.1}}, {"distance_Å": 1.0, "all_electrons_eV": 90.74, "VASP_eV": {"Ar and Ga at 400 eV": 106.0, "Ar and Ga_d at 400 eV": 104.1, "Ar_GW and Ga_sv_GW at 900 eV": 90.07}, "error_in_%": {"Ar and Ga at 400 eV": 16.8, "Ar and Ga_d at 400 eV": 14.7, "Ar_GW and Ga_sv_GW at 900 eV": -0.7}}, {"distance_Å": 1.1, "all_electrons_eV": 61.33, "VASP_eV": {"Ar and Ga at 400 eV": 74.65, "Ar and Ga_d at 400 eV": 69.07, "Ar_GW and Ga_sv_GW at 900 eV": 61.89}, "error_in_%": {"Ar and Ga at 400 eV": 21.7, "Ar and Ga_d at 400 eV": 12.6, "Ar_GW and Ga_sv_GW at 900 eV": 0.9}}, {"distance_Å": 1.2, "all_electrons_eV": 41.42, "VASP_eV": {"Ar and Ga at 400 eV": 51.27, "Ar and Ga_d at 400 eV": 45.21, "Ar_GW and Ga_sv_GW at 900 eV": 42.83}, "error_in_%": {"Ar and Ga at 400 eV": 23.8, "Ar and Ga_d at 400 eV": 9.1, "Ar_GW and Ga_sv_GW at 900 eV": 3.4}}, {"distance_Å": 1.3, "all_electrons_eV": 27.98, "VASP_eV": {"Ar and Ga at 400 eV": 34.52, "Ar and Ga_d at 400 eV": 29.5, "Ar_GW and Ga_sv_GW at 900 eV": 29.26}, "error_in_%": {"Ar and Ga at 400 eV": 23.4, "Ar and Ga_d at 400 eV": 5.4, "Ar_GW and Ga_sv_GW at 900 eV": 4.6}}, {"distance_Å": 1.4, "all_electrons_eV": 18.97, "VASP_eV": {"Ar and Ga at 400 eV": 23.01, "Ar and Ga_d at 400 eV": 19.47, "Ar_GW and Ga_sv_GW at 900 eV": 19.72}, "error_in_%": {"Ar and Ga at 400 eV": 21.3, "Ar and Ga_d at 400 eV": 2.6, "Ar_GW and Ga_sv_GW at 900 eV": 4.0}}, {"distance_Å": 1.5, "all_electrons_eV": 12.96, "VASP_eV": {"Ar and Ga at 400 eV": 15.34, "Ar and Ga_d at 400 eV": 13.12, "Ar_GW and Ga_sv_GW at 900 eV": 13.26}, "error_in_%": {"Ar and Ga at 400 eV": 18.4, "Ar and Ga_d at 400 eV": 1.2, "Ar_GW and Ga_sv_GW at 900 eV": 2.3}}, {"distance_Å": 1.6, "all_electrons_eV": 8.934, "VASP_eV": {"Ar and Ga at 400 eV": 10.31, "Ar and Ga_d at 400 eV": 9.017, "Ar_GW and Ga_sv_GW at 900 eV": 9.016}, "error_in_%": {"Ar and Ga at 400 eV": 15.4, "Ar and Ga_d at 400 eV": 0.9, "Ar_GW and Ga_sv_GW at 900 eV": 0.9}}, {"distance_Å": 1.8, "all_electrons_eV": 4.372, "VASP_eV": {"Ar and Ga at 400 eV": 4.8, "Ar and Ga_d at 400 eV": 4.434, "Ar_GW and Ga_sv_GW at 900 eV": 4.375}, "error_in_%": {"Ar and Ga at 400 eV": 9.8, "Ar and Ga_d at 400 eV": 1.4, "Ar_GW and Ga_sv_GW at 900 eV": 0.1}}, {"distance_Å": 2.0, "all_electrons_eV": 2.211, "VASP_eV": {"Ar and Ga at 400 eV": 2.307, "Ar and Ga_d at 400 eV": 2.242, "Ar_GW and Ga_sv_GW at 900 eV": 2.212}}]}, "notes_on_the_results": {"doubts": ["CCSD(T) gave no result at 0.2 Å, as it or its Hartree–Fock run didn't converge, or its frozen orbitals had no gap above them in the smaller basis."]}, "run_times": ["a free atom's levels in PySCF, in r²SCAN and then Hartree–Fock, to choose its frozen core, 2 runs (1 atoms): 3 s each on 16 vCPUs (AMD EPYC).", "all-electron runs of a free atom in PySCF: a search of its configurations in r²SCAN, and then LDA, PBE0, ωB97M-V, Hartree–Fock, MP2 and CCSD(T), 2 runs (1 atoms): 6 to 23 s each on 16 vCPUs (AMD EPYC, Intel Xeon).", "all-electron runs of the pair at each distance in PySCF: a search of its configurations in r²SCAN, and then LDA, PBE0, ωB97M-V, Hartree–Fock, MP2 and CCSD(T) (2 atoms): 946 s on 32 vCPUs (AMD EPYC).", "a search of the pair's configurations, in all-electron Hartree–Fock in PySCF (2 atoms): 116 s on 16 vCPUs (Intel Xeon).", "all-electron r²SCAN single points without spin in PySCF, of the pair and its atoms (2 atoms): 34 s on 16 vCPUs (AMD EPYC)."]}